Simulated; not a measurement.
{"formula": "BeSeO3·H2O", "space_group": "P2_12_12_1", "property": "Raman spectrum", "method": {"name": "harmonic modes at Γ, from force constants, Born charges and Raman tensors by perturbation theory in r²SCAN, with Placzek's formula for a powder's areas at 532 nm and 300 K, off resonance", "program": "The DFT code, with our own scripts for the modes, their symmetries and their areas", "known_error": "In our tests on 40 insulators, half of 110 measured Raman lines were met within 1.4%, and nine in ten within 7%; the line of largest area was the one that is measured strongest in 8 of 10 crystals (whose spectra we took from memory), and no efficiency was set against a measured one."}, "notes": ["Strongest means of largest area. Widths aren't calculated, and a narrow line may stand taller.", "Only a few kinds of bond are examined in naming a mode's motion, so it may also stretch others.", "The remaining notes are on the crystal's structure and ground state.", "The gap in r²SCAN is typically 20 to 30% too narrow, by our tests."], "structure": {"cell": {"a": 5.593, "b": 7.524, "c": 7.819}, "sites": [["Be", "4a", 0.114, 0.2383, 0.2323], ["H", "4a", 0.1325, 0.5918, 0.5588], ["H", "4a", 0.2269, 0.5381, 0.1845], ["Se", "4a", 0.2077, 0.0842, 0.5764], ["O", "4a", 0.091, 0.0874, 0.0836], ["O", "4a", 0.1614, 0.767, 0.2117], ["O", "4a", 0.21, 0.8302, 0.8841], ["O", "4a", 0.2336, 0.4152, 0.142]], "relaxed_in": "r²SCAN", "starting_structure": "a calculated one from the Materials Project"}, "values": {"lines_allowed_by_symmetry": 93, "strongest_line_cm-1": 876, "strongest_line_percent_of_area": 19, "strongest_line_efficiency_1e-9_per_cm_per_sr": 110, "total_efficiency_1e-9_per_cm_per_sr": 590, "lines": [{"frequency_cm-1": 67, "symmetry": "A", "area_percent_of_strongest": 13, "kinetic_energy_and_motion": "Se 53%, O 46%"}, {"frequency_cm-1": 95, "symmetry": "A", "area_percent_of_strongest": 9, "kinetic_energy_and_motion": "Se 52%, O 44%"}, {"frequency_cm-1": 105, "symmetry": "B1", "area_percent_of_strongest": 6, "kinetic_energy_and_motion": "O 72%, Se 22%"}, {"frequency_cm-1": 106, "symmetry": "B3", "area_percent_of_strongest": 8, "kinetic_energy_and_motion": "O 56%, Se 42%"}, {"frequency_cm-1": 112, "symmetry": "B2", "area_percent_of_strongest": "<1", "kinetic_energy_and_motion": "O 68%, Se 26%"}, {"frequency_cm-1": 113, "symmetry": "B1", "area_percent_of_strongest": "<1", "kinetic_energy_and_motion": "O 66%, Se 32%"}, {"frequency_cm-1": 124, "symmetry": "B3", "area_percent_of_strongest": 4, "kinetic_energy_and_motion": "O 55%, Se 43%"}, {"frequency_cm-1": 128, "symmetry": "A", "area_percent_of_strongest": 4, "kinetic_energy_and_motion": "O 71%, Se 19%"}, {"frequency_cm-1": 130, "symmetry": "B2", "area_percent_of_strongest": "<1", "kinetic_energy_and_motion": "O 58%, Se 40%"}, {"frequency_cm-1": 135, "symmetry": "B2", "area_percent_of_strongest": 7, "kinetic_energy_and_motion": "O 70%, Se 23%"}, {"frequency_cm-1": 138, "symmetry": "B3", "area_percent_of_strongest": 1, "kinetic_energy_and_motion": "O 79%, Se 15%"}, {"frequency_cm-1": 147, "symmetry": "B1", "area_percent_of_strongest": 1, "kinetic_energy_and_motion": "O 72%, Se 21%"}, {"frequency_cm-1": 162, "symmetry": "A", "area_percent_of_strongest": 9, "kinetic_energy_and_motion": "O 65%, Se 30%"}, {"frequency_cm-1": 170, "symmetry": "B1", "area_percent_of_strongest": "<1", "kinetic_energy_and_motion": "O 51%, Se 45%"}, {"frequency_cm-1": 177, "symmetry": "B2", "area_percent_of_strongest": 4, "kinetic_energy_and_motion": "O 68%, Se 27%"}, {"frequency_cm-1": 187, "symmetry": "B3", "area_percent_of_strongest": "<1", "kinetic_energy_and_motion": "O 75%, Se 20%; shifts H₂O groups"}, {"frequency_cm-1": 195, "symmetry": "A", "area_percent_of_strongest": "<1", "kinetic_energy_and_motion": "O 63%, Se 34%"}, {"frequency_cm-1": 217, "symmetry": "B1", "area_percent_of_strongest": "<1", "kinetic_energy_and_motion": "O 56%, Se 38%"}, {"frequency_cm-1": 219, "symmetry": "B2", "area_percent_of_strongest": "<1", "kinetic_energy_and_motion": "O 73%, Se 20%"}, {"frequency_cm-1": 222, "symmetry": "A", "area_percent_of_strongest": 1, "kinetic_energy_and_motion": "O 70%, Se 26%"}, {"frequency_cm-1": 240, "symmetry": "B3", "area_percent_of_strongest": "<1", "kinetic_energy_and_motion": "O 59%, Se 35%"}, {"frequency_cm-1": 258, "symmetry": "B1", "area_percent_of_strongest": 1, "kinetic_energy_and_motion": "O 89%"}, {"frequency_cm-1": 261, "symmetry": "B2", "area_percent_of_strongest": "<1", "kinetic_energy_and_motion": "O 61%, Se 31%"}, {"frequency_cm-1": 268, "symmetry": "A", "area_percent_of_strongest": 6, "kinetic_energy_and_motion": "O 85%; shifts H₂O groups"}, {"frequency_cm-1": 272, "symmetry": "B3", "area_percent_of_strongest": "<1", "kinetic_energy_and_motion": "O 81%"}, {"frequency_cm-1": 292, "symmetry": "B2", "area_percent_of_strongest": "<1", "kinetic_energy_and_motion": "O 86%"}, {"frequency_cm-1": 306, "symmetry": "A", "area_percent_of_strongest": 11, "kinetic_energy_and_motion": "O 73%, Se 15%"}, {"frequency_cm-1": 309, "symmetry": "B1", "area_percent_of_strongest": "<1", "kinetic_energy_and_motion": "O 71%, Be 16%"}, {"frequency_cm-1": 318, "symmetry": "B1", "area_percent_of_strongest": 1, "kinetic_energy_and_motion": "O 79%"}, {"frequency_cm-1": 328, "symmetry": "B3", "area_percent_of_strongest": "<1", "kinetic_energy_and_motion": "O 82%"}, {"frequency_cm-1": 338, "symmetry": "B3", "area_percent_of_strongest": 1, "kinetic_energy_and_motion": "O 80%"}, {"frequency_cm-1": 345, "symmetry": "A", "area_percent_of_strongest": 14, "kinetic_energy_and_motion": "O 93%"}, {"frequency_cm-1": 354, "symmetry": "A", "area_percent_of_strongest": 2, "kinetic_energy_and_motion": "O 77%, Be 15%"}, {"frequency_cm-1": 365, "symmetry": "B2", "area_percent_of_strongest": 4, "kinetic_energy_and_motion": "O 77%"}, {"frequency_cm-1": 387, "symmetry": "B2", "area_percent_of_strongest": 1, "kinetic_energy_and_motion": "O 79%"}, {"frequency_cm-1": 387, "symmetry": "B1", "area_percent_of_strongest": 5, "kinetic_energy_and_motion": "O 83%"}, {"frequency_cm-1": 408, "symmetry": "B3", "area_percent_of_strongest": "<1", "kinetic_energy_and_motion": "O 67%, Se 17%"}, {"frequency_cm-1": 441, "symmetry": "A", "area_percent_of_strongest": 12, "kinetic_energy_and_motion": "O 83%"}, {"frequency_cm-1": 448, "symmetry": "B3", "area_percent_of_strongest": 10, "kinetic_energy_and_motion": "O 84%"}, {"frequency_cm-1": 451, "symmetry": "B2", "area_percent_of_strongest": "<1", "kinetic_energy_and_motion": "O 86%"}, {"frequency_cm-1": 460, "symmetry": "B1", "area_percent_of_strongest": "<1", "kinetic_energy_and_motion": "O 94%"}, {"frequency_cm-1": 463, "symmetry": "B3", "area_percent_of_strongest": "<1", "kinetic_energy_and_motion": "O 89%"}, {"frequency_cm-1": 503, "symmetry": "B2", "area_percent_of_strongest": "<1", "kinetic_energy_and_motion": "O 78%"}, {"frequency_cm-1": 524, "symmetry": "A", "area_percent_of_strongest": 57, "kinetic_energy_and_motion": "O 75%"}, {"frequency_cm-1": 544, "symmetry": "B1", "area_percent_of_strongest": "<1", "kinetic_energy_and_motion": "O 77%"}, {"frequency_cm-1": 636, "symmetry": "B1", "area_percent_of_strongest": "<1", "kinetic_energy_and_motion": "H 46%, Be 30%, O 18%"}, {"frequency_cm-1": 638, "symmetry": "B2", "area_percent_of_strongest": 1, "kinetic_energy_and_motion": "H 51%, O 28%"}, {"frequency_cm-1": 641, "symmetry": "A", "area_percent_of_strongest": 3, "kinetic_energy_and_motion": "H 49%, O 31%"}, {"frequency_cm-1": 647, "symmetry": "B3", "area_percent_of_strongest": 2, "kinetic_energy_and_motion": "H 52%, Be 31%"}, {"frequency_cm-1": 678, "symmetry": "B3", "area_percent_of_strongest": "<1", "kinetic_energy_and_motion": "H 40%, Be 28%, O 24%"}, {"frequency_cm-1": 678, "symmetry": "A", "area_percent_of_strongest": 16, "kinetic_energy_and_motion": "Be 48%, O 32%; stretches Be–O"}, {"frequency_cm-1": 685, "symmetry": "B1", "area_percent_of_strongest": 2, "kinetic_energy_and_motion": "Be 57%, H 24%, O 16%; stretches Be–O"}, {"frequency_cm-1": 691, "symmetry": "B2", "area_percent_of_strongest": 1, "kinetic_energy_and_motion": "Be 51%, H 27%, O 16%; stretches Be–O"}, {"frequency_cm-1": 704, "symmetry": "A", "area_percent_of_strongest": "<1", "kinetic_energy_and_motion": "Be 69%, O 25%; stretches Be–O"}, {"frequency_cm-1": 704, "symmetry": "B1", "area_percent_of_strongest": 2, "kinetic_energy_and_motion": "H 47%, Be 33%, O 17%"}, {"frequency_cm-1": 713, "symmetry": "B2", "area_percent_of_strongest": 2, "kinetic_energy_and_motion": "Be 60%, O 27%; stretches Be–O"}, {"frequency_cm-1": 723, "symmetry": "A", "area_percent_of_strongest": 9, "kinetic_energy_and_motion": "H 41%, O 29%, Be 24%"}, {"frequency_cm-1": 732, "symmetry": "B1", "area_percent_of_strongest": 5, "kinetic_energy_and_motion": "O 78%; stretches Se–O"}, {"frequency_cm-1": 733, "symmetry": "B2", "area_percent_of_strongest": 2, "kinetic_energy_and_motion": "O 64%, H 18%; stretches Se–O"}, {"frequency_cm-1": 741, "symmetry": "A", "area_percent_of_strongest": 9, "kinetic_energy_and_motion": "H 41%, Be 37%, O 20%"}, {"frequency_cm-1": 745, "symmetry": "B3", "area_percent_of_strongest": 2, "kinetic_energy_and_motion": "Be 57%, O 33%; stretches Be–O"}, {"frequency_cm-1": 749, "symmetry": "B2", "area_percent_of_strongest": "<1", "kinetic_energy_and_motion": "Be 44%, H 31%, O 24%; stretches Be–O"}, {"frequency_cm-1": 754, "symmetry": "B3", "area_percent_of_strongest": 6, "kinetic_energy_and_motion": "O 76%; stretches Se–O"}, {"frequency_cm-1": 769, "symmetry": "A", "area_percent_of_strongest": 7, "kinetic_energy_and_motion": "O 75%; stretches Se–O and Be–O"}, {"frequency_cm-1": 771, "symmetry": "B1", "area_percent_of_strongest": "<1", "kinetic_energy_and_motion": "H 80%; turns H₂O groups"}, {"frequency_cm-1": 774, "symmetry": "A", "area_percent_of_strongest": 6, "kinetic_energy_and_motion": "H 49%, O 33%, Be 16%"}, {"frequency_cm-1": 776, "symmetry": "B3", "area_percent_of_strongest": "<1", "kinetic_energy_and_motion": "H 87%; turns H₂O groups"}, {"frequency_cm-1": 779, "symmetry": "B3", "area_percent_of_strongest": "<1", "kinetic_energy_and_motion": "Be 63%, O 27%; stretches Be–O"}, {"frequency_cm-1": 782, "symmetry": "B2", "area_percent_of_strongest": "<1", "kinetic_energy_and_motion": "H 57%, O 27%; turns H₂O groups"}, {"frequency_cm-1": 794, "symmetry": "B1", "area_percent_of_strongest": "<1", "kinetic_energy_and_motion": "Be 69%, O 27%; stretches Be–O"}, {"frequency_cm-1": 822, "symmetry": "B1", "area_percent_of_strongest": 6, "kinetic_energy_and_motion": "O 80%; stretches Se–O"}, {"frequency_cm-1": 827, "symmetry": "B3", "area_percent_of_strongest": 8, "kinetic_energy_and_motion": "O 72%; stretches Se–O"}, {"frequency_cm-1": 851, "symmetry": "B2", "area_percent_of_strongest": 1, "kinetic_energy_and_motion": "O 69%, H 18%; stretches Se–O"}, {"frequency_cm-1": 859, "symmetry": "B1", "area_percent_of_strongest": 1, "kinetic_energy_and_motion": "O 52%, H 36%"}, {"frequency_cm-1": 864, "symmetry": "B3", "area_percent_of_strongest": "<1", "kinetic_energy_and_motion": "H 50%, O 44%"}, {"frequency_cm-1": 876, "symmetry": "A", "area_percent_of_strongest": 100, "kinetic_energy_and_motion": "O 71%, H 18%; stretches Se–O"}, {"frequency_cm-1": 878, "symmetry": "B2", "area_percent_of_strongest": "<1", "kinetic_energy_and_motion": "H 66%, Be 21%; turns H₂O groups"}, {"frequency_cm-1": 892, "symmetry": "A", "area_percent_of_strongest": 13, "kinetic_energy_and_motion": "H 67%, O 19%; turns H₂O groups"}, {"frequency_cm-1": 906, "symmetry": "B2", "area_percent_of_strongest": 2, "kinetic_energy_and_motion": "O 68%, Be 15%; stretches Se–O and Be–O"}, {"frequency_cm-1": 942, "symmetry": "B3", "area_percent_of_strongest": "<1", "kinetic_energy_and_motion": "O 35%, Be 33%, H 31%; stretches Be–O"}, {"frequency_cm-1": 971, "symmetry": "B1", "area_percent_of_strongest": "<1", "kinetic_energy_and_motion": "H 42%, Be 31%, O 27%; stretches Be–O"}, {"frequency_cm-1": 1695, "symmetry": "B1", "area_percent_of_strongest": "<1", "kinetic_energy_and_motion": "H 93%; bends H₂O groups"}, {"frequency_cm-1": 1696, "symmetry": "A", "area_percent_of_strongest": "<1", "kinetic_energy_and_motion": "H 93%; bends H₂O groups"}, {"frequency_cm-1": 1700, "symmetry": "B2", "area_percent_of_strongest": "<1", "kinetic_energy_and_motion": "H 93%; bends H₂O groups"}, {"frequency_cm-1": 1702, "symmetry": "B3", "area_percent_of_strongest": "<1", "kinetic_energy_and_motion": "H 93%; bends H₂O groups"}, {"frequency_cm-1": 3144, "symmetry": "A", "area_percent_of_strongest": 36, "kinetic_energy_and_motion": "H 93%; stretches O–H"}, {"frequency_cm-1": 3154, "symmetry": "B3", "area_percent_of_strongest": 2, "kinetic_energy_and_motion": "H 93%; stretches O–H"}, {"frequency_cm-1": 3163, "symmetry": "B1", "area_percent_of_strongest": 2, "kinetic_energy_and_motion": "H 94%; stretches O–H"}, {"frequency_cm-1": 3177, "symmetry": "B2", "area_percent_of_strongest": 13, "kinetic_energy_and_motion": "H 94%; stretches O–H"}, {"frequency_cm-1": 3356, "symmetry": "A", "area_percent_of_strongest": 50, "kinetic_energy_and_motion": "H 94%; stretches O–H"}, {"frequency_cm-1": 3362, "symmetry": "B2", "area_percent_of_strongest": "<1", "kinetic_energy_and_motion": "H 94%; stretches O–H"}, {"frequency_cm-1": 3372, "symmetry": "B1", "area_percent_of_strongest": 2, "kinetic_energy_and_motion": "H 94%; stretches O–H"}, {"frequency_cm-1": 3374, "symmetry": "B3", "area_percent_of_strongest": "<1", "kinetic_energy_and_motion": "H 94%; stretches O–H"}], "optical_modes_by_where_symmetry_allows_them": {"Raman": "24A", "Raman and infrared": "23B1 + 23B2 + 23B3"}, "mean_electronic_permittivity": 2.8}, "ground_state": {"method": "r²SCAN", "program": "dft", "energy_above_hull_meV_per_atom": 0, "magnetic_order": "none"}, "notes_on_the_results": {"notes": ["In the vibration at 876 cm⁻¹, with the largest move of an atom taken as 0.1 Å, the first-order changes of length include −0.02 to +0.04 Å for Be–O (1.62 to 1.65 Å long, and changing most at 1.63) and −0.04 to −0.03 Å for Se–O (1.70 to 1.71 Å long).", "For the three strongest lines, the sites with at least 15% of the kinetic energy are: O2 (30%), O1 (22%) and O3 (19%) in the A line at 876 cm⁻¹; O1 (36%) and O3 (31%) in the A line at 524 cm⁻¹; H2 (94%) in the A line at 3356 cm⁻¹. An element's sites are numbered in the structure's order.", "Polar modes are given at their transverse frequencies, with only the Raman area that is scattered within about 15 cm⁻¹ of those. Their longitudinal and oblique waves scatter at other frequencies, up to 3409 cm⁻¹, and are left out of the lines, the total and the shares.", "A separate calculation of its harmonic spectrum, by frozen waves, found no imaginary mode at its own wavevectors."]}, "run_times": {"this_property": ["r²SCAN DFPT Γ-point phonons, permittivity and Born charges with their ground state (32 atoms, 36 k-points, further k-points of its own for the field's response): 80 s on 16 vCPUs (AMD EPYC).", "r²SCAN DFPT Raman tensors and χ⁽²⁾ with their ground state (32 atoms, 12 k-points, 36-point k-mesh for the density and further k-points of its own for the field's response): 66 s on 16 vCPUs (AMD EPYC).", "Together these used 39 vCPU-minutes."]}}